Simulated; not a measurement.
{"formula": "Cs2Ca2P6O18·2H2O", "space_group": "P2_1/c", "property": "spin–orbit splittings at the band edges", "method": {"name": "r²SCAN with spin–orbit coupling", "program": "dft", "known_error": "In our tests on 11 semiconductors with no atom heavier than tellurium, r²SCAN's split-off energies were typically 5% under the measured ones (in Carrier and Wei, arXiv:cond-mat/0403409), while its gaps are usually too narrow, and its spin splittings have had only one test against measurement (Sakano et al., arXiv:1205.3005)."}, "notes": ["The bands, and so the gap, were made self-consistent with spin–orbit coupling, with no atom moved.", "The crystal has an inversion, which with time reversal keeps every level twofold, so no band's spins are split.", "Coordinates of k are in the reciprocal axes of the conventional cell.", "The remaining notes are on the crystal's structure and ground state.", "The gap in r²SCAN is typically 20 to 30% too narrow, by our tests."], "structure": {"cell": {"a": 9.067, "b": 12.355, "c": 9.869, "beta": 116.74}, "sites": [["Cs", "4e", 0.0636, 0.202, 0.045], ["Ca", "4e", 0.4119, 0.604, 0.7252], ["H", "4e", 0.3187, 0.1612, 0.4695], ["H", "4e", 0.4279, 0.2359, 0.0003], ["P", "4e", 0.1007, 0.5212, 0.8417], ["P", "4e", 0.2622, 0.0147, 0.8573], ["P", "4e", 0.3184, 0.6144, 0.1372], ["O", "4e", 0.089, 0.0616, 0.732], ["O", "4e", 0.1138, 0.0987, 0.3449], ["O", "4e", 0.1482, 0.5663, 0.009], ["O", "4e", 0.1853, 0.5864, 0.7703], ["O", "4e", 0.244, 0.5153, 0.4951], ["O", "4e", 0.2858, 0.5955, 0.2832], ["O", "4e", 0.318, 0.7331, 0.1152], ["O", "4e", 0.3873, 0.0971, 0.8673], ["O", "4e", 0.4022, 0.2046, 0.5505], ["O", "4e", 0.46, 0.5486, 0.1478]], "relaxed_in": "r²SCAN", "starting_structure": "a calculated one from the Materials Project"}, "values": {"r²SCAN_gap_without_the_coupling_eV": 6.1, "r²SCAN_gap_with_the_coupling_eV": 6.1, "valence_top_at": "zone-boundary point k = (0.5, 0.5, 0)", "conduction_bottom_at": "Γ", "valence_spin_splitting_meV": 0, "valence_spin_splitting_coefficient_α_eV_Å": 0, "conduction_spin_splitting_meV": 0, "conduction_spin_splitting_coefficient_α_eV_Å": 0}, "ground_state": {"method": "r²SCAN", "program": "dft", "energy_above_hull_meV_per_atom": 19, "magnetic_order": "none"}, "notes_on_the_results": {"notes": ["Without the coupling, neither edge is a threefold level that lies clear of the other bands, so no split-off energy is given."]}, "run_times": {"this_property": ["r²SCAN+SOC single point with band energies (68 atoms, 12 k-points, with a search for the band edges over many further k-points): 77 s on 16 vCPUs (AMD EPYC)."]}}